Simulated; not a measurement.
{"formula": "YAuSe2", "space_group": "Pmn2_1", "property": "Raman spectrum", "method": {"name": "harmonic modes at Γ, from force constants by displacements in r²SCAN+rVV10, and Born charges and Raman tensors by perturbation theory in r²SCAN, with Placzek's formula for a powder's areas at 532 nm and 300 K, off resonance", "program": "The DFT code, with our own scripts for the modes, their symmetries and their areas", "known_error": "In our tests on 40 insulators, half of 110 measured Raman lines were met within 1.4%, and nine in ten within 7%; the line of largest area was the one that is measured strongest in 8 of 10 crystals (whose spectra we took from memory), and no efficiency was set against a measured one."}, "notes": ["Strongest means of largest area. Widths aren't calculated, and a narrow line may stand taller.", "Only a few kinds of bond are examined in naming a mode's motion, so it may also stretch others.", "Polar modes are given at their transverse frequencies, with only the Raman area that is scattered within about 15 cm⁻¹ of those. Their longitudinal and oblique waves scatter at other frequencies, and are left out of the lines, the total and the shares.", "Stability away from Γ wasn't calculated.", "The values leave out spin–orbit coupling.", "The remaining notes are on the crystal's structure and ground state.", "The gap in r²SCAN+rVV10 is typically 20 to 30% too narrow, by our tests.", "With spin–orbit coupling a gap in r²SCAN+rVV10 is usually too narrow, so it needn't be nearer the real one than the gap without."], "caution": "Some of these results are doubtful; see the notes after them.", "values": {"lines_allowed_by_symmetry": 21, "strongest_line_cm-1": 125, "strongest_line_percent_of_area": 23, "strongest_line_efficiency_1e-9_per_cm_per_sr": 1800, "total_efficiency_1e-9_per_cm_per_sr": 8000, "lines": [{"frequency_cm-1": 32, "symmetry": "A2", "area_percent_of_strongest": null, "kinetic_energy_and_motion": "Au 95%; turns AuSe₂ groups"}, {"frequency_cm-1": 37, "symmetry": "A1", "area_percent_of_strongest": null, "kinetic_energy_and_motion": "Au 75%, Y 17%; bends AuSe₂ groups"}, {"frequency_cm-1": 42, "symmetry": "B2", "area_percent_of_strongest": null, "kinetic_energy_and_motion": "Au 52%, Y 31%, Se 17%; bends AuSe₂ groups"}, {"frequency_cm-1": 44, "symmetry": "B1", "area_percent_of_strongest": null, "kinetic_energy_and_motion": "Au 55%, Se 23%, Y 22%; turns AuSe₂ groups"}, {"frequency_cm-1": 48, "symmetry": "B2", "area_percent_of_strongest": null, "kinetic_energy_and_motion": "Au 63%, Se 27%; shifts AuSe₂ groups"}, {"frequency_cm-1": 55, "symmetry": "A1", "area_percent_of_strongest": 2, "kinetic_energy_and_motion": "Au 40%, Y 31%, Se 29%; shifts AuSe₂ groups"}, {"frequency_cm-1": 59, "symmetry": "A2", "area_percent_of_strongest": 8, "kinetic_energy_and_motion": "Se 49%, Y 47%"}, {"frequency_cm-1": 119, "symmetry": "B1", "area_percent_of_strongest": 95, "kinetic_energy_and_motion": "Se 98%; turns AuSe₂ groups"}, {"frequency_cm-1": 120, "symmetry": "A2", "area_percent_of_strongest": 33, "kinetic_energy_and_motion": "Se 99%; turns AuSe₂ groups"}, {"frequency_cm-1": 125, "symmetry": "A1", "area_percent_of_strongest": 100, "kinetic_energy_and_motion": "Y 60%, Se 39%; stretches Y–Se"}, {"frequency_cm-1": 131, "symmetry": "B2", "area_percent_of_strongest": 4, "kinetic_energy_and_motion": "Y 93%; stretches Y–Se"}, {"frequency_cm-1": 159, "symmetry": "B1", "area_percent_of_strongest": 8, "kinetic_energy_and_motion": "Y 56%, Se 43%; stretches Y–Se"}, {"frequency_cm-1": 161, "symmetry": "A2", "area_percent_of_strongest": "<1", "kinetic_energy_and_motion": "Se 51%, Y 49%; stretches Y–Se"}, {"frequency_cm-1": 163, "symmetry": "A1", "area_percent_of_strongest": 32, "kinetic_energy_and_motion": "Se 86%; stretches Y–Se"}, {"frequency_cm-1": 167, "symmetry": "B2", "area_percent_of_strongest": 20, "kinetic_energy_and_motion": "Se 55%, Y 42%; stretches Y–Se"}, {"frequency_cm-1": 175, "symmetry": "A1", "area_percent_of_strongest": 34, "kinetic_energy_and_motion": "Se 75%, Y 24%"}, {"frequency_cm-1": 181, "symmetry": "B2", "area_percent_of_strongest": 13, "kinetic_energy_and_motion": "Se 96%; turns AuSe₂ groups"}, {"frequency_cm-1": 186, "symmetry": "A1", "area_percent_of_strongest": 60, "kinetic_energy_and_motion": "Se 65%, Y 30%; stretches Y–Se"}, {"frequency_cm-1": 212, "symmetry": "B2", "area_percent_of_strongest": 9, "kinetic_energy_and_motion": "Se 97%; stretches Au–Se symmetrically"}, {"frequency_cm-1": 230, "symmetry": "A1", "area_percent_of_strongest": 23, "kinetic_energy_and_motion": "Se 63%, Au 35%; stretches Au–Se antisymmetrically"}, {"frequency_cm-1": 236, "symmetry": "B2", "area_percent_of_strongest": 4, "kinetic_energy_and_motion": "Se 67%, Au 33%; stretches Au–Se antisymmetrically"}], "optical_modes_by_where_symmetry_allows_them": {"Raman": "4A2", "Raman and infrared": "7A1 + 3B1 + 7B2"}, "mean_electronic_permittivity": 8.52}, "structure": {"cell": {"a": 4.243, "b": 7.33, "c": 6.412}, "sites": [["Y", "2a", 0, 0.2481, 0], ["Au", "2a", 0, 0.7626, 0.058], ["Se", "2a", 0, 0.5361, 0.3348], ["Se", "2a", 0, 0.9348, 0.7292]], "relaxed_in": "r²SCAN+rVV10", "starting_structure": "a calculated one from the Alexandria database"}, "ground_state": {"method": "r²SCAN+rVV10", "program": "dft", "energy_above_hull_meV_per_atom": 68, "magnetic_order": "none"}, "notes_on_the_results": {"notes": ["Its lines under 50 cm⁻¹ aren't counted among the strongest, in the shares or in the efficiencies. They lie close to the laser's own line, and their areas go nearly as the inverse square of an unsure frequency. As calculated, and in percent of the strongest line above 50 cm⁻¹, those areas are 32 at 32, 6 at 37, 5 at 42, 12 at 44 and 3 at 48 cm⁻¹.", "The line at 119 cm⁻¹ is 95% as strong as the strongest, so a small error could make them change places.", "In the vibration at 125 cm⁻¹, with the largest move of an atom taken as 0.1 Å, the first-order changes of length include −0.08 to +0.17 Å for Y–Se (2.85 to 3.01 Å long, and changing most at 3.01).", "For the three strongest lines above 50 cm⁻¹, the sites with at least 15% of the kinetic energy are: Y (60%) and Se1 (38%) in the A1 line at 125 cm⁻¹; Se2 (60%) and Se1 (39%) in the B1 line at 119 cm⁻¹; Se2 (46%), Y (30%) and Se1 (19%) in the A1 line at 186 cm⁻¹. An element's sites are numbered in the structure's order.", "With a least direct gap of only 1.65 eV in r²SCAN+rVV10, the Raman strengths are rough, and in our test a gap of 1.2 eV gave ZnO the wrong strongest line. They grow fast as a gap narrows, so any error in the gap shows in them, and a laser of 2.33 eV that is near the real gap, or above it, gives other strengths, by resonance."]}, "run_times": {"this_property": ["r²SCAN+rVV10 finite-difference Γ-point phonons with their ground state (8 atoms, 90 k-points): 44 s on 16 vCPUs (AMD EPYC).", "r²SCAN DFPT permittivity and Born charges with their ground state (8 atoms, 90 k-points, further k-points of its own for the field's response): 44 s on 16 vCPUs (AMD EPYC).", "r²SCAN DFPT Raman tensors and χ⁽²⁾ with their ground state (8 atoms, 96 k-points, 420-point k-mesh for the density and further k-points of its own for the field's response): 6.1 min on 16 vCPUs (AMD EPYC).", "Together these used 2.0 vCPU-hours."]}}